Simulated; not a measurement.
{"formula": "Tl3PO4", "space_group": "P6_3", "property": "refractive index and optical absorption", "method": {"name": "r²SCAN by independent particles, moved to HSE06's gap, without excitons, local fields, phonons or spin–orbit coupling", "program": "dft", "known_error": "In our tests on 54 crystals with direct gaps over 1.2 eV, it missed the refractive index measured below the gap by 3% on average, while Abbe numbers were about a quarter too high, and absorption near the edge was often only half the measured."}, "notes": ["If p, d or f levels of Tl form a band edge, spin–orbit coupling mixes them, which can brighten a weak or forbidden transition, though not one that parity forbids, and can shrink the spread between polarisations.", "The onsets share the error of HSE06's gap. In our tests on 56 compounds of Tl, Pb or Bi, HSE06 without spin–orbit coupling missed the measured gap by 0.5 eV on average, and was usually too wide.", "The remaining notes are on the crystal's structure and ground state.", "The gap in r²SCAN is typically 20 to 30% too narrow, by our tests.", "With spin–orbit coupling a gap in r²SCAN is usually too narrow, so it needn't be nearer the real one than the gap without."], "caution": "Some of these results are doubtful; see the notes after them.", "values": {"refractive_index_at_long_wavelengths": 2.08, "electronic_permittivity": 4.32, "refractive_index_at_589_nm": 2.17, "refractive_index_at_589_nm_by_polarisation": {"across c": 2.15, "along c": 2.21}, "birefringence_at_long_wavelengths": 0.043, "birefringence_at_589_nm": 0.06, "abbe_number": 16, "onset_of_direct_absorption_at_1_per_μm_eV": 3.99, "onset_above_band_gap_eV": 0.55, "onset_of_direct_absorption_at_10_per_μm_eV": 4.13, "direct_absorption_at_589_nm_per_μm": 0, "efficiency_of_an_ideal_solar_cell_0.5_μm_thick_by_direct_absorption_percent": 0.0}, "structure": {"cell": {"a": 8.527, "c": 5.088}, "sites": [["Tl", "6c", 0.0904, 0.3594, 0], ["P", "2b", "1/3", "2/3", 0.4871], ["O", "2b", "1/3", "2/3", 0.1794], ["O", "6c", 0.1383, 0.5374, 0.5829]], "relaxed_in": "r²SCAN", "starting_structure": "a calculated one from the Materials Project"}, "ground_state": {"method": "r²SCAN", "program": "dft", "energy_above_hull_meV_per_atom": 0, "magnetic_order": "none"}, "notes_on_the_results": {"notes": ["Every transition is moved up by 0.47 eV, which makes the least direct gap 3.64 eV, as in HSE06. The band gap in HSE06 is 3.43 eV, and without phonons nothing is absorbed between the two.", "The transition across r²SCAN's least direct gap, at Γ, is forbidden or nearly so: its Kane energy 2|p|²/m is under 0.01 eV. The first transition at that point whose mean Kane energy is 1 eV or more lies 0.94 eV higher.", "Direct absorption that is under 1 per μm, but can still matter in a thick piece, begins at the least direct gap of 3.64 eV.", "Some polarisation reaches 1 per μm at 3.96 eV, and at 4.05 eV all of them do, a spread of 0.10 eV. By axis, it is first reached at 4.05 eV across c and 3.96 eV along c.", "Up to 11 eV, the mean ε₂, smoothed, has a peak of 7.3 at 5.1 eV.", "Spin–orbit coupling, which is left out, narrows the least direct gap by 0.08 eV, and may move the onsets by as much."]}, "run_times": {"this_property": ["HSE06 single point with band energies (16 atoms, 45 k-points, bands at 5 k-points): 80 s on 16 vCPUs (AMD EPYC).", "r²SCAN single point with independent-particle optics, 2 runs (16 atoms, 96 k-points): 20 s (1 k-point for the optics, 30 empty bands) and 12 min (62 empty bands) on 4 vCPUs (AMD EPYC).", "Together these used 69 vCPU-minutes."]}}